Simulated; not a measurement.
{"formula": "LaPd2Au", "space_group": "Pmma", "property": "Bader charges", "method": {"name": "r²SCAN, with Bader's analysis of the density", "program": "our DFT code", "known_error": "In our tests on over 100 crystals, our DFT code's and VASP's mean charges of an element differed by 0.01 e in the median, and by about 0.3 e at most, in perchlorates, where our DFT code's match a calculation with all the electrons."}, "notes": ["Sites are numbered by element in the order of the structure's list, and are given only where an element's atoms differ by 0.05 e or more.", "A Bader charge is not an oxidation state: in a salt it's usually smaller, and in an alloy it also counts how the atoms share the space.", "Our own script averages the atoms' charges, and gives any maximum of the density on a bond between two like atoms of a non-metal or metalloid to those atoms.", "Electrons between the atoms, as in an electride, count as an atom's unless the density has a maximum there.", "The values leave out spin–orbit coupling."], "structure": {"cell": {"a": 5.408, "b": 4.368, "c": 6.974}, "sites": [["La", "2e", 0.25, 0, 0.2911], ["Pd", "2b", 0, 0.5, 0], ["Pd", "2e", 0.25, 0, 0.866], ["Au", "2f", 0.25, 0.5, 0.624]], "relaxed_in": "r²SCAN", "starting_structure": "a calculated one from the Alexandria database"}, "values": {"mean_charges_e": {"La": 1.63, "Pd": -0.41, "Au": -0.8}, "charges_of_unlike_sites_e": {"Pd1": -0.38, "Pd2": -0.45}, "mean_basin_volumes_Å3": {"La": 21.1, "Pd": 17.8, "Au": 25.6}}, "ground_state": {"method": "r²SCAN", "program": "our DFT code", "energy_above_hull_meV_per_atom": 22, "magnetic_order": "none"}, "run_times": {"this_property": ["Our DFT code, r²SCAN single point with Bader charges (8 atoms, 560 k-points): 35 s on 4 vCPUs (AMD EPYC)."]}}